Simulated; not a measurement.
{"material": "amorphous Sb₂₅As₁₄Se₆₁", "nominal_atomic_percent": {"As": 14.0, "Sb": 25.0, "Se": 61.0}, "how_its_cells_were_made": "A learned potential (a NEP) cooled 6 melts of about 100 atoms (starting temperature 1200 K) at 0.7 K/ps, under 0.3 GPa, and another, PET-MAD, annealed them. VASP, in r²SCAN+rVV10 without spin, then relaxed each glass's atoms and volume at 0 K. The melts were cooled under a load, which was chosen to bring six trial glasses near their measured densities. So fast a quench leaves more disorder than a real glass has, and the composition may really crystallise or unmix.", "cell": "Number 4 of 6. One cell's values scatter about the glass's.", "atoms_in_the_cell": {"As": 14, "Sb": 26, "Se": 62}, "structure": {"method": "A learned potential's quench, last relaxed in r²SCAN+rVV10 by our DFT code.", "cubic_cell_side_angstrom": 14.525, "positions_angstrom": {"As": [[10.02, 10.08, 10.95], [5.9, 9.69, 2.91], [6.39, 9.94, 10.46], [8.91, 1.81, 14.46], [13.7, 14.32, 5.91], [0.4, 2.32, 8.35], [0.85, 8.56, 8.04], [1.19, 4.6, 7.85], [7.63, 6.78, 4.16], [0.35, 13.68, 11.63], [9.18, 6.07, 6.05], [0.75, 3.42, 4.46], [12.8, 3.31, 9.17], [6.32, 14.5, 5.4]], "Sb": [[10.02, 5.13, 1.42], [6.56, 13.3, 11.69], [4.0, 12.42, 7.73], [1.14, 4.73, 13.91], [0.74, 8.26, 2.89], [4.8, 13.37, 1.95], [11.75, 9.84, 2.78], [7.75, 3.14, 11.25], [2.4, 8.23, 14.22], [11.11, 8.16, 13.9], [7.49, 8.91, 14.39], [11.69, 13.0, 13.82], [2.87, 0.71, 13.85], [13.67, 10.81, 10.2], [3.97, 1.43, 9.67], [8.97, 2.2, 7.78], [10.1, 13.56, 4.76], [6.33, 6.94, 7.62], [3.63, 9.73, 5.27], [5.07, 5.52, 13.22], [4.13, 2.53, 2.67], [8.64, 2.85, 4.24], [9.72, 9.87, 6.86], [10.94, 4.82, 12.15], [14.09, 13.1, 2.07], [3.42, 6.32, 10.08]], "Se": [[13.55, 0.57, 3.62], [14.01, 10.16, 4.12], [2.83, 5.96, 0.97], [12.41, 14.36, 11.41], [0.55, 12.93, 9.41], [12.03, 8.73, 11.12], [10.88, 7.79, 5.79], [11.44, 12.54, 10.27], [3.64, 0.28, 3.85], [3.57, 10.56, 2.76], [3.43, 0.41, 7.35], [2.11, 7.67, 5.0], [0.63, 7.06, 12.77], [7.42, 4.71, 2.81], [4.03, 13.69, 11.01], [13.3, 6.51, 3.38], [3.02, 4.16, 4.37], [5.71, 12.18, 5.73], [7.17, 11.05, 1.34], [9.21, 13.97, 14.2], [9.48, 8.14, 1.51], [14.43, 11.57, 12.67], [3.55, 4.51, 8.03], [7.48, 11.94, 9.63], [4.37, 7.92, 12.49], [8.48, 14.07, 6.8], [5.78, 10.96, 12.61], [8.28, 8.38, 10.74], [10.6, 4.49, 4.95], [13.08, 9.32, 0.56], [13.46, 0.25, 0.18], [1.45, 1.92, 10.42], [13.28, 3.43, 11.48], [9.21, 11.09, 4.58], [12.24, 5.48, 14.36], [4.2, 8.24, 8.36], [1.41, 9.45, 10.18], [5.5, 6.42, 5.2], [7.1, 3.33, 6.34], [9.08, 4.45, 9.54], [8.6, 5.31, 13.77], [11.47, 12.38, 2.06], [0.27, 6.29, 9.22], [1.96, 2.35, 1.25], [12.13, 1.58, 6.39], [5.91, 5.53, 10.68], [5.34, 0.78, 0.14], [7.36, 14.34, 3.26], [10.51, 2.44, 1.55], [0.0, 5.21, 5.89], [14.06, 4.46, 2.54], [5.63, 7.78, 1.54], [11.99, 0.99, 8.7], [7.29, 9.1, 6.46], [13.35, 9.79, 7.76], [10.13, 2.25, 12.35], [12.14, 12.52, 6.08], [9.69, 10.59, 13.32], [3.13, 4.06, 12.25], [2.48, 12.99, 0.51], [7.41, 1.13, 9.59], [1.99, 11.42, 6.37]]}}, "density": {"method": "The volume that VASP's r²SCAN+rVV10 gave after the learned potential's quench.", "known_error": "It was about 4% under the measured density in 32 chalcogenide glasses and films.", "g_per_cm3": 4.94}, "thermal_conductivity": {"method": "Calculated by the harmonic theory of Allen and Feldman, in r²SCAN+rVV10 without spin, by our plane-wave PAW DFT code. That relaxed the cell's atoms again at its volume, to 0.003 eV/Å, and found its force constants by perturbation theory, at 300 eV and Γ. They were interpolated to 4×4×4 wavevectors, with the long-ranged forces of the Born charges. A mode's diffusivity sums its couplings to the others by the heat flux, and we gave that sum's delta function a Gaussian's standard deviation of 0.35 meV, which is four spacings of the lower half of the modes. The modes have Bose–Einstein statistics, and the structure is frozen at every temperature. Anharmonicity, the long free paths of sound waves, any electrons' heat and a film's interfaces are left out.", "known_error": "It usually reads low, and it failed its check on changes. For about 35 chalcogenide glasses and films at room temperature, it gave a median of about 0.75 of the measured value, and 0.6 to 1.15 for eight in ten. Most bulk selenides read about 0.7, as did Ge₂Sb₂Te₅, the best-measured film, while one laboratory's films and two Te-rich glasses mostly read high. It followed the changes among bulk Ge–Ga–Se glasses, but among like tellurides it did worse than assuming none. Other temperatures are unchecked, and many such glasses soften or crystallise below 600 K.", "at_300_k_w_per_m_k": 0.157, "along_x_y_and_z_at_300_k_w_per_m_k": [0.146, 0.156, 0.17], "by_temperature_w_per_m_k": {"100 K": 0.142, "150 K": 0.151, "200 K": 0.155, "250 K": 0.156, "300 K": 0.157, "400 K": 0.158, "500 K": 0.159, "600 K": 0.159}}, "run_times": ["r²SCAN+rVV10 relaxation, perturbation theory with a field and Allen–Feldman sums in our DFT code (102 atoms): 1,372 s on 16 vCPUs (AMD EPYC)."]}